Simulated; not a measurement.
{"formula": "LiNd2IrO6", "space_group": "P2_1/c", "property": "effective masses", "method": {"name": "r²SCAN without spin–orbit coupling or phonons, as the bare bands' conductivity masses, averaged over each edge's carriers at 300 K", "program": "Our DFT code and BoltzTraP2 26.3.1", "known_error": "We have no test on magnets or on bands as narrow as its electrons' and holes', whose masses depend strongly on the functional, and whose real carriers often hop as small polarons."}, "notes": ["A carrier's mass is the harmonic mean over directions.", "The distance to the next band is the least at one k-point, among the states within 0.1 eV of the edge.", "Spin–orbit coupling on its heavy atoms can change the masses markedly.", "Real 4f levels, which are left out, can lie within the gap, and then take the place of a band edge.", "The moments are held in their order, which a real crystal may have lost at 300 K. Another order, even of nearly the same energy, can halve or double a heavy mass.", "Values are capped at 50 mₑ. A heavier mass is only rough, and the interpolation's noise can make it far too light.", "The remaining notes are on the crystal's structure and ground state.", "Nd is calculated as trivalent, with its 4f electrons held in the core, so their moment and levels are left out. Its PAW file is pslibrary's, regenerated with an added f projector that was set by agreement with VASP.", "The ground state's band edges weren't searched for again with spin–orbit coupling, so its gap with that may be too wide. The ground state's two gaps alone don't show whether spin–orbit coupling has inverted the bands.", "The ground state's values with spin–orbit coupling are our DFT code's without it, plus the changes that VASP finds in r²SCAN, since our DFT code can't add it with our PAW files that hold 4f electrons in the core.", "The magnetic orders were compared without spin–orbit coupling, which is strong on Ir, and can change which is lowest.", "r²SCAN can choose the wrong magnetic order, or give one to a crystal that really has none."], "caution": "Some of these results are doubtful; see the notes after them.", "values": {"electron_mass_mₑ": 4.8, "electron_masses_by_direction_mₑ": {"at 15° from the normal to the ab plane": 2.6, "at 15° from a": 5.6, "along b": 15}, "electron_density_of_states_mass_mₑ": 4.0, "effective_density_of_conduction_states_at_300_K_per_cm3": 2e+20, "distance_to_the_next_conduction_band_of_its_spin_eV": 0.0, "hole_mass_mₑ": 13, "hole_masses_by_direction_mₑ": {"at 17° from a": 6.0, "at 17° from the normal to the ab plane": 20, "along b": "over 50"}, "hole_density_of_states_mass_mₑ": 11, "effective_density_of_valence_states_at_300_K_per_cm3": 9.5e+20, "distance_to_the_next_valence_band_of_its_spin_eV": 0.0}, "structure": {"cell": {"a": 5.4, "b": 5.726, "c": 9.342, "beta": 123.53}, "sites": [["Li", "2a", 0, 0, 0], ["Nd", "4e", 0.2296, 0.0693, 0.7457], ["Ir", "2d", 0.5, 0, 0.5], ["O", "4e", 0.1523, 0.1906, 0.4515], ["O", "4e", 0.2747, 0.7162, 0.4527], ["O", "4e", 0.3421, 0.0261, 0.2514]], "relaxed_in": "r²SCAN", "starting_structure": "a measured one from the Crystallography Open Database"}, "ground_state": {"method": "r²SCAN", "program": "our DFT code", "energy_above_hull_meV_per_atom": 0, "magnetic_order_without_4f_moments": "antiferromagnetic"}, "notes_on_the_results": {"notes": ["Holes: 5.97 mₑ at 17° from a, 20.0 at 17° from the normal to the ab plane and 87 along b, with a harmonic mean of 13.1. Their density-of-states mass, with all bands and valleys, is 11.3 mₑ. At the edge's own wavevector, the next band of its spin lies 0.09 eV lower. Among the states within 0.1 eV of the edge, that vertical distance falls to zero.", "The gap of these bands, 0.34 eV, is well under HSE06's, 1.55, but HSE06 can overstate the gaps of such compounds, so either may be the nearer.", "The real crystal may be a metal, without these band edges.", "The magnetic cell is twice as large as the crystal's primitive cell. That folds the bands, so the next band can be the same one, brought from another wavevector.", "The remaining notes are on the crystal's structure and ground state.", "Without a U, the gap in r²SCAN of a compound with moments on an open d shell can be several times too narrow.", "By the formula's charges, its Ir has four 5d electrons, and in an octahedron spin–orbit coupling usually leaves such an ion with no moment (J = 0). So the real crystal may well have no moments on Ir, and no order of them. In our tests K₂OsBr₆ and Ba₂YIrO₆ kept their moments even with the coupling, though both are really non-magnetic (Warzanowski et al., doi:10.1103/PhysRevB.108.125120, 2023; and Hammerath et al., arXiv:1707.06027, 2017)."]}, "run_times": {"this_property": ["Our DFT code, r²SCAN single point with band energies, 5 runs (40 atoms, 96 k-points, spin-polarised): from 89 s (bands at 42 k-points) to 5.5 min (bands at 320 k-points) on 16 vCPUs (AMD EPYC), summing to 18 min.", "BoltzTraP2, band interpolation and Boltzmann transport (40 atoms, 16 bands, 313 irreducible k-points): 7 s on 4 vCPUs (AMD EPYC).", "Together these used 4.9 vCPU-hours."]}}